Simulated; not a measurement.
{"formula": "BaIn2P2", "space_group": "P2/m", "property": "relaxed structure and formation energy", "method": {"name": "r²SCAN+rVV10", "program": "dft"}, "notes": ["A learned potential took the relaxation's first steps, and DFT finished it. No distortion of lower symmetry was looked for, except any that an order of spins or orbitals brings, so the crystal may be unstable against one.", "The hull is built from a list of measured and predicted phases of these elements, in the same method. Most of those were relaxed by a learned potential and then loosely by DFT, which in a few left the potential's cell as it was.", "A label such as Ba1 counts that element's sites, in the structure's order.", "The formation energy is relative to bcc Ba, fcc In and black P (measured enthalpies usually start from red P or else from white P, which lies higher)."], "caution": "Some of these results are doubtful; see the notes after them.", "structure": {"cell": {"a": 10.124, "b": 4.18, "c": 13.062, "beta": 96.04}, "sites": [["Ba", "1a", 0, 0, 0], ["Ba", "1g", 0.5, 0, 0.5], ["Ba", "2n", 0.182, 0.5, 0.2883], ["In", "2m", 0.119, 0, 0.5715], ["In", "2m", 0.3914, 0, 0.0594], ["In", "2n", 0.2043, 0.5, 0.8351], ["In", "2n", 0.4182, 0.5, 0.7253], ["P", "2m", 0.0608, 0, 0.7647], ["P", "2m", 0.4246, 0, 0.2612], ["P", "2n", 0.2332, 0.5, 0.0349], ["P", "2n", 0.2717, 0.5, 0.5423]], "relaxed_in": "r²SCAN+rVV10", "before_relaxation": {"source": "a calculated one from the Open Quantum Materials Database", "space_group": "P2/m", "cell": {"a": 10.268, "b": 4.233, "c": 13.219, "beta": 96.23}, "sites": [["Ba", "1a", 0, 0, 0], ["Ba", "1g", 0.5, 0, 0.5], ["Ba", "2n", 0.1878, 0.5, 0.2854], ["In", "2m", 0.119, 0, 0.5709], ["In", "2m", 0.3906, 0, 0.0582], ["In", "2n", 0.1984, 0.5, 0.8328], ["In", "2n", 0.4137, 0.5, 0.7242], ["P", "2m", 0.0554, 0, 0.7631], ["P", "2m", 0.4289, 0, 0.26], ["P", "2n", 0.2327, 0.5, 0.0333], ["P", "2n", 0.2709, 0.5, 0.5398]]}}, "values": {"formation_energy_eV_per_atom": -0.774, "energy_above_hull_meV_per_atom": 0, "cohesive_energy_eV_per_atom": 3.7, "band_gap_eV": 0.91, "gap_is_direct": true, "least_direct_gap_eV": 0.91, "density_g_per_cm3": 5.18, "volume_Å3_per_atom": 27.49, "magnetic_order": "none", "dimensions_of_bonding": 3, "is_polar": false, "nearest_neighbours_Å": {"In–P": 2.6, "Ba–P": 3.13}, "neighbours": {"Ba1 and Ba2": "6 P at 3.13 to 3.21 Å [BaP₆ octahedron, angles 81 to 99°]", "Ba3": "6 P at 3.25 to 3.40 Å [BaP₆ octahedron, angles 73 to 109°]", "In1, In2, In3 and In4": "3 P at 2.60 to 2.68 Å and 1 In at 2.72 to 2.89 Å [InP₃, with angles of 98 to 110°]", "P1 and P4": "3 In at 2.65 to 2.68 Å and 3 Ba at 3.20 to 3.35 Å", "P2 and P3": "3 In at 2.60 to 2.63 Å and 3 Ba at 3.13 to 3.40 Å"}, "shortest_distances_of_other_pairs_Å": {"Ba–In": 3.77}, "lowest_mixture_of_other_formulas": [{"formula": "Ba2In5P5", "space_group": "Pnma", "share_of_atoms": 0.8, "formation_energy_eV_per_atom": -0.704, "structure_is_from": "the Materials Project"}, {"formula": "BaInP", "space_group": "Pnma", "share_of_atoms": 0.2, "formation_energy_eV_per_atom": -0.967, "structure_is_from": "Alexandria"}], "energy_above_that_mixture_meV_per_atom": -18}, "measured": ["Measured on BaIn2P2 (P21/m): volume 26.92 Å³/atom (90 K, diffraction)."], "notes_on_the_results": {"notes": ["Through their 6 P, Ba1 and Ba2 each share edges with 6 Ba and 6 In, and corners with 6 In. Through its 6 P, Ba3 shares edges with 6 Ba and 4 In, and corners with 10 In. Through its 3 P, In1 shares an edge with 1 Ba, and corners with 7 Ba and 6 In (In–P–In 99 to 104°). Through their 3 P, In2 to In4 each share edges with 3 Ba, and corners with 3 Ba and 6 In (In–P–In 95 to 106°).", "Another structure of this formula, a measured one (COD 2017325) in space group P2_1/m, lies 3 meV per atom above the crystal, which counts as a tie, and has nearly the same volume.", "No moments survive from a start with parallel spins.", "The band gap is direct, at the zone-boundary point k = (0.5, 0, −0.5). Here k is in the reciprocal axes of the conventional cell.", "At its size, the gap in r²SCAN+rVV10 is typically 20 to 40% too narrow, by our tests, and can be under half the real one."], "on_the_method": {"known_error": "On compounds with a large volume per atom in our tests, it missed measured formation enthalpies by 0.06 eV per atom and volumes by 1.7% on average. Its competing phases and elements may have used any of our builds. Put on one zero, their energies agreed within 0.13 meV per atom in nine of ten, but about one magnetic run in fifty ended in another state."}}, "run_times": {"relaxation_and_ground_state": ["The learned potential PET-MAD, first guess at the structure, which DFT may not use (20 atoms): 11 s on 4 vCPUs (Intel Xeon).", "r²SCAN+rVV10 single point, 2 runs (20 atoms): 11 s (20 k-points, spin-polarised) and 11 s (72 k-points) on 16 vCPUs (AMD EPYC).", "r²SCAN+rVV10 relaxation (20 atoms, 20 k-points, 6 steps): 14 s on 16 vCPUs (AMD EPYC).", "r²SCAN+rVV10 single point with band energies, 2 runs (20 atoms, 20 k-points): 13 s (bands at 24 k-points) and 19 s (bands at 55 k-points) on 16 vCPUs (AMD EPYC).", "Together these used 19 vCPU-minutes."]}}